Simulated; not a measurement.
{"formula": "BaAgSn", "space_group": "P6_3/mmc", "property": "magnetic ordering temperature, exchange couplings and magnons", "method": {"name": "r²SCAN linear response, with a classical Monte Carlo", "program": "The DFT code and UppASD 6.0.2"}, "notes": ["The spins are turned slightly, with all the electrons free to relax, and the energy is mapped on E = −Σ J e·e over pairs of unit vectors, so a positive J favours parallel spins.", "The Curie–Weiss temperature is much rougher than an ordering temperature, and can have the wrong sign where couplings compete.", "A coupling's neighbours are the number of such pairs that an atom of its first site has, on average.", "The values leave out spin–orbit coupling."], "caution": "Some of these results are doubtful; see the notes after them.", "values": {"curie_temperature_K": 25, "mean_field_temperature_K": 27, "curie_weiss_temperature_K": 27, "model_keeps_the_order": true, "magnon_bandwidth_meV": 69, "mean_spins_with_what_they_induce_μB": {"Sn": 0.25}, "chief_couplings": [{"pair": "Sn–Sn", "distance_Å": 4.78, "neighbours": 6, "J_meV": 0.22}, {"pair": "Sn–Sn", "distance_Å": 5.7, "neighbours": 6, "J_meV": 0.15}, {"pair": "Sn–Sn", "distance_Å": 7.44, "neighbours": 6, "J_meV": 0.2}, {"pair": "Sn–Sn", "distance_Å": 8.29, "neighbours": 6, "J_meV": 0.11}, {"pair": "Sn–Sn", "distance_Å": 8.84, "neighbours": 12, "J_meV": 0.07}, {"pair": "Sn–Sn", "distance_Å": 11.05, "neighbours": 12, "J_meV": 0.04}]}, "structure": {"cell": {"a": 4.784, "c": 9.961}, "sites": [["Ba", "2a", 0, 0, 0], ["Ag", "2c", "1/3", "2/3", 0.25], ["Sn", "2d", "1/3", "2/3", 0.75]], "relaxed_in": "r²SCAN", "starting_structure": "a calculated one, made by putting other elements into a structure from the Materials Project or the Crystallography Open Database and relaxing it with the learned potential PET-OMat"}, "ground_state": {"method": "r²SCAN", "program": "dft", "energy_above_hull_meV_per_atom": 56, "magnetic_order": "ferromagnetic", "kind_of_order_is_decided_in_this_method": false}, "notes_on_the_results": {"notes": ["No d or f shell in it has a moment of over 0.25 μB, so the model takes the atoms with the largest moments for its spins. Such moments needn't act as rigid spins, so its temperatures may be far off.", "In this calculation it is a metal.", "All of one atom's couplings add up to: Sn +6.93 meV. The model fades them out between 12 and 24 Å, and each sum is of the faded ones, though the chief couplings are given whole.", "In the model this order is stable against every small turn, so no spiral, canting or other order lies lower.", "Moments this small change their size as they turn, which the model leaves out, so the temperatures may be wrong by a factor of two or more.", "The magnons are from linear spin-wave theory without anisotropy, and the stiffness D of ħω = Dq² is 757 meV Å². That is an exchange stiffness A of 0.76 pJ/m. But the long waves depend too much on distant couplings for that to be given as a value. The higher magnons would be broadened by the electrons' spin flips. The model holds these small moments at a fixed size, so its magnons may be far off.", "The response is on a k-mesh of 605 points, with a smearing of 0.1 eV.", "A metal's distant couplings converge slowly. In our test on 142 metals of up to 16 atoms, by the force theorem, a k-mesh 1.5 times as fine, with the couplings faded out by 36 Å, changed the mean-field temperature by a median 1%. It changed those stiffnesses and magnon speeds that we would give as values by a median 3%, and one in ten by over 14%, and it reversed the order's stability against small turns in 9 of the metals.", "The remaining notes are on the crystal's structure and ground state.", "The crystal lies 56 meV per atom above another structure of this formula, one from OQMD in space group Imm2.", "DFT often gives a metal weak moments that the real one lacks, so this one's may not be real."]}, "run_times": {"this_property": ["r²SCAN single point (6 atoms, 108 k-points, spin-polarised, light settings): 9 s on 4 vCPUs (Intel Xeon).", "r²SCAN single point with exchange couplings (6 atoms, 605 k-points, spin-polarised): 8.0 min on 4 vCPUs (Intel Xeon).", "UppASD, classical Heisenberg Monte Carlo temperature scan with the model's ground state and spin waves (2 spins and 574 couplings per cell, supercells of some thousands of spins): 3.9 min on 2 vCPUs (AMD EPYC).", "Together these used 40 vCPU-minutes."]}}